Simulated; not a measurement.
{"formula": "C16H15N3O2S", "space_group": "P-1", "property": "relaxed structure and formation energy", "method": {"name": "r²SCAN+rVV10", "program": "dft", "known_error": "On molecular and organic crystals with hydrogen in our tests, none with a Hubbard U, it put 14 formation energies 0.1 eV per atom below their measured enthalpies, and made volumes 5% too small, on average. Its competing phases and elements may have used any of our builds. Put on one zero, their energies agreed within 0.13 meV per atom in nine of ten, but about one magnetic run in fifty ended in another state."}, "notes": ["The hull is built from a list of measured and predicted phases of these elements, in the same method. Most of those were relaxed by a learned potential and then loosely by DFT, which in a few left the potential's cell as it was.", "The formation energy leaves out zero-point energy, which matters with so much hydrogen, and in our tests those of compounds rich in N–H bonds lay 0.06 to 0.19 eV per atom below their measured enthalpies.", "The cohesive energy is relative to free atoms, and not to free molecules.", "An organic compound can lie far above the hull and still keep, since its bonds change only over high barriers.", "The groups are judged by their atoms' distances, and leave out bonds to metals.", "A label such as C1 counts that element's sites, in the structure's order.", "The formation energy is relative to graphite, H₂ molecules, O₂ molecules, N₂ molecules and orthorhombic S₈.", "Our list of phases has no other structure of this formula, so none was compared.", "In a crystal of molecules, the gap in r²SCAN+rVV10 was typically 35 to 45% narrower than by G₀W₀ in our tests."], "caution": "Some of these results are doubtful; see the notes after them.", "values": {"formation_energy_eV_per_atom": -0.07, "energy_above_hull_meV_per_atom": 256, "cohesive_energy_eV_per_atom": 4.98, "band_gap_eV": 2.2, "gap_is_direct": true, "least_direct_gap_eV": 2.2, "density_g_per_cm3": 1.51, "volume_Å3_per_atom": 9.34, "magnetic_order": "none", "covalent_groups_of_non_metals_per_formula_unit": {"C16H15N3O2S": 1}, "dimensions_of_bonding": 0, "is_polar": false, "nearest_neighbours_Å": {"H–N": 1.03, "C–H": 1.08, "C–N": 1.29, "C–C": 1.38, "O–S": 1.44}, "neighbours": {"C1, C3, C7, C8, C10, C12, C13 and C14": "1 H at 1.08 Å and 2 C at 1.38 to 1.40 Å (C–C–C 119 to 122°)", "C2, C4 and C15": "3 C at 1.39 to 1.50 Å", "C5": "3 H (2 at 1.09 and 1 at 1.10 Å) and 1 C at 1.50 Å", "C6": "1 H at 1.09 Å, 1 N at 1.29 Å and 1 C at 1.44 Å (N–C–C 123°)", "C9": "2 C at 1.39 and 1.41 Å (122° apart) and 1 S at 1.76 Å", "C11": "2 H at 1.09 Å (107° apart), 1 N at 1.46 Å and 1 C at 1.51 Å (N–C–C 114°)", "C16": "1 N at 1.30 Å and 2 C at 1.47 and 1.51 Å", "H1, H2, H3, H4, H6, H7, H8, H9, H10, H11, H12, H13, H14 and H15": "1 C at 1.08 to 1.10 Å", "H5": "1 N at 1.03 Å, facing 1 N at 2.23 Å (N–H···N 144°)", "O1 and O2": "1 S at 1.44 Å", "N1": "1 H at 1.03 Å, 1 C at 1.46 Å and 1 S at 1.63 Å (C–N–S 114°)", "N2 and N3": "1 C at 1.29 to 1.30 Å and 1 N at 1.38 Å (C–N–N 111 to 114°)", "S": "2 O at 1.44 Å (120° apart), 1 N at 1.63 Å and 1 C at 1.76 Å"}, "lowest_mixture_of_other_formulas": [{"formula": "C", "share_of_atoms": 0.432}, {"formula": "(NH4)2S", "space_group": "Fm-3m", "share_of_atoms": 0.297, "formation_energy_eV_per_atom": -0.377, "structure_is_from": "OQMD"}, {"formula": "NH3·H2O", "space_group": "Pbca", "share_of_atoms": 0.189, "formation_energy_eV_per_atom": -0.675}, {"formula": "H2O", "space_group": "R-3", "share_of_atoms": 0.081, "formation_energy_eV_per_atom": -1.067, "structure_is_from": "the Materials Project"}], "energy_above_that_mixture_meV_per_atom": 256}, "structure": {"cell": {"a": 8.148, "b": 8.056, "c": 10.557, "alpha": 91.15, "beta": 91.48, "gamma": 86.05}, "sites": [["C", "2i", -0.0675, 0.1446, 0.1275], ["C", "2i", 0.1405, 0.7616, 0.9706], ["C", "2i", -0.0377, 0.3088, 0.9446], ["C", "2i", 0.1036, 0.1189, 0.1414], ["C", "2i", 0.3243, 0.7415, -0.0145], ["C", "2i", 0.1662, 0.0154, 0.2445], ["C", "2i", 0.133, 0.2869, 0.9588], ["C", "2i", 0.2624, 0.416, 0.3516], ["C", "2i", 0.2981, 0.3159, 0.4555], ["C", "2i", 0.2047, 0.1922, 0.056], ["C", "2i", 0.3615, 0.0924, 0.6764], ["C", "2i", 0.4125, 0.6847, 0.5821], ["C", "2i", 0.3906, 0.4641, 0.2798], ["C", "2i", 0.4474, 0.5854, 0.6863], ["C", "2i", 0.4606, 0.2611, 0.4908], ["C", "2i", 0.4984, 0.1536, 0.5998], ["H", "2i", 0.1435, 0.9122, 0.805], ["H", "2i", -0.0898, 0.3823, 0.8666], ["H", "2i", 0.0759, 0.9631, 0.3039], ["H", "2i", 0.1354, 0.4548, 0.3282], ["H", "2i", 0.2078, -0.0094, 0.5378], ["H", "2i", 0.3657, 0.8026, 0.0732], ["H", "2i", 0.3682, 0.6102, 0.9891], ["H", "2i", 0.3833, 0.7967, 0.9065], ["H", "2i", 0.3409, 0.1727, 0.7601], ["H", "2i", 0.2858, 0.7182, 0.5545], ["H", "2i", 0.3459, 0.5445, 0.7392], ["H", "2i", 0.2084, 0.3459, 0.892], ["H", "2i", 0.4001, 0.969, 0.711], ["H", "2i", 0.3641, 0.542, 0.1984], ["H", "2i", 0.3371, 0.1732, 0.0673], ["O", "2i", 0.0044, 0.7728, 0.5353], ["O", "2i", 0.1126, 0.377, 0.6507], ["N", "2i", 0.2049, 0.0827, 0.6064], ["N", "2i", 0.3216, 0.9842, 0.268], ["N", "2i", 0.3479, 0.8855, 0.373], ["S", "2i", 0.1337, 0.2596, 0.5467]], "relaxed_in": "r²SCAN+rVV10", "before_relaxation": {"source": "a measured one from the Crystallography Open Database", "space_group": "P-1", "cell": {"a": 8.146, "b": 8.397, "c": 11.166, "alpha": 86.73, "beta": 84.54, "gamma": 86.4}, "sites": [["C", "2i", 0.0215, 0.1471, 0.1209], ["C", "2i", 0.0243, 0.759, 0.9782], ["C", "2i", 0.0993, 0.3067, 0.9451], ["C", "2i", 0.1858, 0.1175, 0.1425], ["C", "2i", 0.2038, 0.7304, 0.0003], ["C", "2i", 0.2252, 0.0148, 0.2472], ["C", "2i", 0.263, 0.278, 0.9657], ["C", "2i", 0.2825, 0.4193, 0.3511], ["C", "2i", 0.2995, 0.3156, 0.4507], ["C", "2i", 0.3083, 0.1841, 0.0637], ["C", "2i", 0.3232, 0.0848, 0.6649], ["C", "2i", 0.406, 0.6788, 0.5799], ["C", "2i", 0.4226, 0.4729, 0.2859], ["C", "2i", 0.4225, 0.5752, 0.679], ["C", "2i", 0.4547, 0.2622, 0.4872], ["C", "2i", 0.4735, 0.1511, 0.5936], ["H", "2i", 0.0601, 0.8971, 0.8258], ["H", "2i", 0.0719, 0.3712, 0.8786], ["H", "2i", 0.1396, 0.9693, 0.2958], ["H", "2i", 0.1783, 0.4524, 0.3286], ["H", "2i", 0.184, 0.013, 0.5464], ["H", "2i", 0.212, 0.6875, 0.0812], ["H", "2i", 0.2563, 0.656, 0.9445], ["H", "2i", 0.2572, 0.8296, 0.9892], ["H", "2i", 0.2933, 0.149, 0.734], ["H", "2i", 0.3012, 0.7097, 0.5574], ["H", "2i", 0.3288, 0.5373, 0.7227], ["H", "2i", 0.3443, 0.3229, 0.9124], ["H", "2i", 0.3521, 0.977, 0.695], ["H", "2i", 0.4131, 0.5416, 0.2182], ["H", "2i", 0.4191, 0.1657, 0.0769], ["O", "2i", 0.0018, 0.7765, 0.5441], ["O", "2i", 0.0795, 0.3588, 0.6306], ["N", "2i", 0.1793, 0.0811, 0.5963], ["N", "2i", 0.3724, 0.9857, 0.2739], ["N", "2i", 0.3787, 0.8842, 0.3784], ["S", "2i", 0.1195, 0.2522, 0.5355]]}}, "measured": ["The calculation began from the structure of COD 7213738 (Aman et al., CrystEngComm, 2014, doi:10.1039/c3ce42218f)."], "notes_on_the_results": {"notes": ["DFT reaches this structure both by itself and after a learned potential has taken the relaxation's first steps. No distortion of lower symmetry was looked for, except any that an order of spins or orbitals brings, so the crystal may be unstable against one.", "The crystal's relaxation moved far from the starting structure.", "Its volume ends 9% smaller than in the measured structure from which it began. The calculation leaves out thermal and zero-point expansion.", "The strongest bonds, judged by their lengths, form separate C₁₆H₁₅O₂N₃S groups, and the shortest contact between those is H–H at 2.20 Å. Between atoms other than H it is N–N at 3.11 Å.", "No moments survive from a start with parallel spins.", "The band gap is direct, at Γ."]}, "run_times": {"relaxation_and_ground_state": ["The learned potential PET-MAD, first guess at the structure, which DFT may not use (74 atoms): 61 s on 4 vCPUs (AMD EPYC).", "r²SCAN+rVV10 single point, 2 runs (74 atoms, 18 k-points, spin-polarised): 25 to 33 s each on 16 vCPUs (Intel Xeon).", "r²SCAN+rVV10 relaxation, 5 runs (74 atoms): from 11 s (8 k-points, 2 steps) to 3.5 min (18 k-points, 25 steps) on 16 vCPUs (Intel Xeon), summing to 6.4 min.", "r²SCAN+rVV10 single point with band energies, 2 runs (74 atoms, 18 k-points): 21 s (bands at 22 k-points) and 60 s (bands at 64 k-points) on 16 vCPUs (Intel Xeon).", "Together these used 2.4 vCPU-hours."]}}